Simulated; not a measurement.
{"formula": "V2CrRu", "space_group": "P4/mmm", "property": "relaxed structure and formation energy", "method": {"name": "r²SCAN", "program": "dft", "known_error": "On magnetic metals in our tests, it missed measured formation enthalpies by 0.08 eV per atom and volumes by 2% on average. Its competing phases and elements may have used any of our builds. Put on one zero, their energies agreed within 0.13 meV per atom in nine of ten, but about one magnetic run in fifty ended in another state."}, "notes": ["A learned potential took the relaxation's first steps, and DFT finished it. No distortion of lower symmetry was looked for, except any that an order of spins or orbitals brings, so the crystal may be unstable against one.", "The hull is built from a list of measured and predicted phases of these elements, in the same method. Most of those were relaxed by a learned potential and then loosely by DFT, which in a few left the potential's cell as it was.", "In our tests the cohesive energies of 22 transition metals missed by 0.4 eV per atom on average, and a compound carries its elements' errors in proportion.", "The states at the Fermi level are averaged over about 0.1 eV.", "The formation energy is relative to bcc V, antiferromagnetic bcc Cr and hcp Ru.", "r²SCAN puts the magnetic metals Cr, Fe and Co too low in energy beside many of their compounds, so one that has been made can seem unstable, most of all where that element is among its competing phases. In our tests, the formation energies of CoSb, Co₂P, Zr₂Co, HfCo₂, FeGe, FeSi and Cr₃Si lay about 0.1 to 0.2 eV per atom above measured ones, but those of Pt's alloys with Cr or Fe (CrPt₃, FePt, FePt₃ and Fe₃Pt) lay about as far below.", "r²SCAN can give a metal moments that are too large, or that the real one lacks, and can choose the wrong order."], "values": {"formation_energy_eV_per_atom": -0.261, "energy_above_hull_meV_per_atom": 19, "cohesive_energy_eV_per_atom": 5.04, "band_gap_eV": 0.0, "states_at_fermi_level_per_eV_per_atom": 0.54, "unenhanced_sommerfeld_coefficient_mJ_per_K2_per_mol_of_atoms": 1.27, "density_g_per_cm3": 8.2, "volume_Å3_per_atom": 12.91, "magnetic_order": "ferrimagnetic", "kind_of_order_is_decided_in_this_method": true, "net_moment_μB_per_formula_unit": 0.02, "dimensions_of_bonding": 3, "is_polar": false, "nearest_neighbours_Å": {"V–Cr": 2.53, "V–Ru": 2.59}, "neighbours": {"V": "4 Cr at 2.53 Å, 4 Ru at 2.59 Å and 6 V (1 at 2.87, 4 at 2.95 and 1 at 3.07 Å)", "Cr": "8 V at 2.53 Å, 4 Cr at 2.95 Å and 2 Ru at 2.97 Å", "Ru": "8 V at 2.59 Å, 4 Ru at 2.95 Å and 2 Cr at 2.97 Å"}, "lowest_mixture_of_other_formulas": [{"formula": "V2Ru", "space_group": "I4/mmm", "share_of_atoms": 0.75, "formation_energy_eV_per_atom": -0.374, "structure_is_from": "OQMD"}, {"formula": "Cr", "share_of_atoms": 0.25}], "energy_above_that_mixture_meV_per_atom": 19}, "structure": {"cell": {"a": 2.95, "c": 5.934}, "sites": [["V", "2g", 0, 0, 0.2414], ["Cr", "1c", 0.5, 0.5, 0], ["Ru", "1d", 0.5, 0.5, 0.5]], "relaxed_in": "r²SCAN", "before_relaxation": {"source": "a calculated one from the Open Quantum Materials Database", "space_group": "P4/mmm", "cell": {"a": 2.935, "c": 5.921}, "sites": [["V", "2g", 0, 0, 0.2371], ["Cr", "1c", 0.5, 0.5, 0], ["Ru", "1d", 0.5, 0.5, 0.5]]}}, "notes_on_the_results": {"notes": ["Another structure of this formula, one from the Materials Project in space group Fm-3m, lies 7 meV per atom above the crystal.", "The relaxed crystal is itself among the listed phases, one from OQMD."]}, "run_times": {"relaxation_and_ground_state": ["The learned potential PET-OMat, first guess at the structure, which DFT may not use (4 atoms): 9 s on 4 vCPUs (AMD EPYC).", "r²SCAN single point, 11 runs (spin-polarised): from 13 s (4 atoms, 192 k-points) to 1.7 min (8 atoms, 288 k-points, light settings) on 4 vCPUs, summing to 7.3 min.", "r²SCAN relaxation (4 atoms, 810 k-points, 6 steps): 14 s on 4 vCPUs (Intel Xeon).", "r²SCAN relaxation (4 atoms, 4,096 k-points, 5 steps): 10 s on 16 vCPUs (AMD EPYC).", "r²SCAN single point, 6 runs (light settings): from 7 s (4 atoms, 576 k-points) to 28 s (8 atoms, 288 k-points, spin-polarised) on 4 vCPUs, summing to 1.7 min.", "r²SCAN single point, 5 runs (8 atoms, 288 k-points, spin-polarised, light settings): 15 to 25 s each on 4 vCPUs (AMD EPYC), summing to 1.8 min.", "r²SCAN relaxation, 3 runs (4 atoms): from 10 s (810 k-points, 6 steps) to 20 s (810 k-points, spin-polarised, 7 steps) on 4 vCPUs (AMD EPYC), summing to 47 s.", "r²SCAN relaxation, 2 runs (4 atoms, 3,872 k-points, spin-polarised): 16 s (5 steps) and 16 s (6 steps) on 16 vCPUs (AMD EPYC).", "r²SCAN single point with band energies (4 atoms, 3,872 k-points, bands at 364 k-points, spin-polarised): 15 s on 16 vCPUs (AMD EPYC).", "Together these used 63 vCPU-minutes."]}}